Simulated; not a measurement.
{"formula": "Fr3Cu3Sb2", "space_group": "R-3m", "property": "Mössbauer parameters", "of": {"nucleus": "121Sb"}, "method": {"name": "r²SCAN+rVV10", "program": "dft", "known_error": "In our tests its isomer shifts missed 16 measured ones by 0.5 mm/s on average, and its quadrupole couplings missed 83 measured ones of various elements, three of them Sb's, by 10% in the median."}, "notes": ["The parameters are for atoms at rest. Velocities are for the γ ray of 37.13 keV. The coupling is eQVzz, for the ground level's tabulated quadrupole moment Q of −543 mb (Stone, IAEA, INDC(NDS)-0833, 2021).", "The isomer shift is against InSb, from the density at the nucleus by a straight line that is fitted to the measured shifts of 16 sites. In our tests that line put InSb itself at +0.47 mm/s, and not at zero. How well it ranks similar crystals hasn't been tested.", "Spin–orbit coupling is left out, which can move the gradients at and beside Sb. In our tests it moved some heavy elements' by next to nothing, and Bi's in Bi₂Se₃ by over half.", "The remaining notes are on the crystal's structure and ground state.", "Nearly all the compounds of Fr from which the hull is built are copies of like elements' compounds, so a missing competing phase is likelier than usual.", "The gap in r²SCAN+rVV10 is typically 20 to 30% too narrow, by our tests."], "caution": "The crystal's structure or ground state is in some doubt; see the notes after the results.", "values": {"sites": {"Sb": {"isomer_shift_mm_per_s": 1.29, "quadrupole_coupling_mm_per_s": -0.04, "Vzz_1e21_V_per_m2": 0.08, "asymmetry": 0, "Vzz_axis": "along c"}}}, "structure": {"cell": {"a": 6.64, "c": 22.201}, "sites": [["Fr", "3a", 0, 0, 0], ["Fr", "6c", 0, 0, 0.4133], ["Cu", "9d", 0.5, 0, 0.5], ["Sb", "6c", 0, 0, 0.2389]], "relaxed_in": "r²SCAN+rVV10", "starting_structure": "a guess, made by putting other elements into a known structure and scaling its cell"}, "ground_state": {"method": "r²SCAN+rVV10", "program": "dft", "energy_above_hull_meV_per_atom": 112, "magnetic_order": "none"}, "notes_on_the_results": {"notes": ["By Löwdin's projections, Sb's valence shell holds 1.72 s and 4.48 p electrons, of which the p orbital along the axis of Vzz holds 1.50 electrons, and the two across it 1.49 each on average. These counts move charge from anions to cations, so they compare only between sites with like neighbours, and to about 0.03 electron. In our tests an imbalance of under 0.2 electron followed the gradient poorly. In a few test crystals an s electron was worth about −19 mm/s of shift, and a p electron +1.", "The remaining notes are on the crystal's structure and ground state.", "The crystal's relaxation moved far from the starting structure."]}, "run_times": {"this_property": ["r²SCAN+rVV10 single point with electric field gradients (8 atoms, 196 k-points): 90 s on 4 vCPUs (Intel Xeon).", "r²SCAN+rVV10 single point (8 atoms, 196 k-points): 1.7 min on 4 vCPUs (Intel Xeon).", "Together these used 13 vCPU-minutes."]}}